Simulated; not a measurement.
{"formula": "CuAl", "space_group": "Pm-3m", "property": "relaxed structure and formation energy", "method": {"name": "r²SCAN", "program": "dft", "known_error": "On alloys and other crystals with few anions or none in our tests, it missed measured formation enthalpies by 0.05 eV per atom and volumes by 1.5% on average. Its competing phases and elements may have used any of our builds. Put on one zero, their energies agreed within 0.13 meV per atom in nine of ten, but about one magnetic run in fifty ended in another state."}, "notes": ["A learned potential took the relaxation's first steps, and DFT finished it. No distortion of lower symmetry was looked for, except any that an order of spins or orbitals brings, so the crystal may be unstable against one.", "The hull is built from a list of measured and predicted phases of these elements, in the same method. Most of those were relaxed by a learned potential and then loosely by DFT, which in a few left the potential's cell as it was.", "In our tests the cohesive energies of 22 transition metals missed by 0.4 eV per atom on average, and a compound carries its elements' errors in proportion.", "The states at the Fermi level are averaged over about 0.1 eV.", "The formation energy is relative to fcc Cu and fcc Al.", "The relaxed crystal is itself among the listed phases, one from the Materials Project."], "caution": "Some of these results are doubtful; see the notes after them.", "structure": {"cell": {"a": 2.956}, "sites": [["Cu", "1a", 0, 0, 0], ["Al", "1b", 0.5, 0.5, 0.5]], "relaxed_in": "r²SCAN", "before_relaxation": {"source": "a calculated one from the Materials Project", "space_group": "Pm-3m", "cell": {"a": 2.998}, "sites": [["Cu", "1a", 0, 0, 0], ["Al", "1b", 0.5, 0.5, 0.5]]}}, "values": {"formation_energy_eV_per_atom": -0.168, "energy_above_hull_meV_per_atom": 69, "cohesive_energy_eV_per_atom": 3.91, "band_gap_eV": 0.0, "states_at_fermi_level_per_eV_per_atom": 0.26, "unenhanced_sommerfeld_coefficient_mJ_per_K2_per_mol_of_atoms": 0.62, "density_g_per_cm3": 5.82, "volume_Å3_per_atom": 12.92, "magnetic_order": "none", "dimensions_of_bonding": 3, "is_polar": false, "nearest_neighbours_Å": {"Cu–Al": 2.56}, "neighbours": {"Cu": "8 Al at 2.56 Å and 6 Cu at 2.96 Å", "Al": "8 Cu at 2.56 Å and 6 Al at 2.96 Å"}, "lowest_mixture_of_other_formulas": [{"formula": "Cu11Al9", "space_group": "C2/m", "share_of_atoms": 0.769, "formation_energy_eV_per_atom": -0.23, "structure_is_by_analogy": true}, {"formula": "CuAl2", "space_group": "Fm-3m", "share_of_atoms": 0.231, "formation_energy_eV_per_atom": -0.211, "structure_is_from": "the Materials Project"}], "energy_above_that_mixture_meV_per_atom": 57}, "measured": ["Measured on CuAl (C2/m): band gap 0 eV (metallic, no gap).", "Measured on CuAl (body-centered orthorhombic): band gap 0 eV (metallic, no gap).", "Measured on CuAl (body-centered orthorhombic): density 5.13 g/cm³.", "Measured on CuAl (η, C2/m): density 5.31 g/cm³.", "Measured on CuAl (C2/m): formation enthalpy -9.5 kcal/mol (298 K).", "Measured on CuAl (C2/m): formation enthalpy -9.8 kcal/mol, or -0.212 eV/atom (298 K).", "Measured on AlCu (η2, C2/m): formation enthalpy -39.9 kJ/mol.", "Measured on AlCu (C2/m): volume 14.03 Å³/atom (diffraction)."], "notes_on_the_results": {"notes": ["In a separate calculation of its elastic constants at 0 K, a strain lowered the structure's energy, so it came out mechanically unstable. These values are for it undistorted.", "The crystal lies 69 meV per atom above another structure of this formula, a measured one (COD 9017528) in space group C2/m. That structure has a formation energy of −0.238 eV per atom and 13.7 Å³ per atom, and is listed with 10 atoms in its primitive cell. On its own mesh of k-points, that structure's gap is zero in r²SCAN.", "No lower state came from starting with parallel spins."]}, "run_times": {"relaxation_and_ground_state": ["The learned potential PET-MAD, first guess at the structure, which DFT may not use (2 atoms): 15 s on 4 vCPUs (Intel Xeon).", "r²SCAN single point, 4 runs (2 atoms): from 4 s (2,048 k-points, light settings) to 6 s (2,048 k-points, spin-polarised, light settings) on 4 vCPUs (AMD EPYC), summing to 21 s.", "r²SCAN relaxation, 2 runs (2 atoms, 5 steps): 8 s (3,456 k-points) and 8 s (8,788 k-points) on 4 vCPUs (AMD EPYC).", "r²SCAN single point with band energies (2 atoms, 13×13×13 k-mesh, bands at 288 k-points): 6 s on 4 vCPUs (AMD EPYC).", "Together these used 3.9 vCPU-minutes."]}}